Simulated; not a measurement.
{"formula": "AlSb", "space_group": "F-43m", "property": "a dopant's or impurity's charge states, levels and formation energy", "of": {"defect": "interstitial Pd"}, "series": ["Guests between the atoms in AlSb (F-43m)", "Pd between the atoms in different crystals"], "results": {"r²SCAN+rVV10": {"method": {"name": "r²SCAN+rVV10 supercell at one k-point, searched from several starting structures in PBEsol, corrected for its size, and set against HSE06's band edges, with the energies of the states that are stable or nearly so from a larger supercell of 128 atoms at four k-points", "program": "VASP 6.6.1 for the supercells and the alignment of the band edges, and our DFT code for the host's permittivities, gap in HSE06 and competing phases, with our own scripts for the search, the relaxations and the size correction", "known_error": "As it's run here, against 10 measured levels of interstitials (all in Si or Ge), this method was 0.08 eV off on average, or 7% of the gap (18% at worst), where guessing mid-gap is 27% off. Any that it didn't find in the gap (2) count as at its edge. That passed our mark. As it's run here, against 33 measured levels of 4d and 5d metals on a site (21 in Si or Ge), this method was 0.18 eV off on average, or 14% of the gap (35% at worst), and mostly too high, where guessing mid-gap is 26% off. Any that it didn't find in the gap (5) count as at its edge. That passed our mark. The tests of the method as it's run here weren't blind: the calculation, and our rules for which values count, were refined after results on those cases had been seen, though nothing was fitted to them. Formation energies were checked only for 8 interstitial 3d metals in Si, and were 0.43 eV (16%) from measured ones on average, and mostly too low.", "formation_energies": "They are VASP's, all shifted by under 0.01 eV, which is our DFT code's difference from it on single points at a charge of 0, each with its own elements. That is because VASP's PAW files here are lighter."}, "values": {"host_band_gap_in_HSE06_eV": 1.76, "stable_charges": [0], "further_charges_may_be_stable": true, "transition_levels": [], "formation_energy_with_fermi_level_at_valence_band_top_eV": {"+1": 1.69, "0": 1.6, "-1": 3.42, "-2": 5.22}, "formation_energy_with_fermi_level_in_mid_gap_eV": 1.6, "growth_for_these_energies": {"favours_the_defect": "most", "chemical_potentials_from_elements_at_0_K_eV": {"Pd": -1.36}, "in_equilibrium_with": ["elemental Sb", "solid PdAl from the Materials Project"]}}, "bader_charges": {"method": "Bader's partition of r²SCAN+rVV10's density in our DFT code, on VASP's structures and spins, in units of e. They are usually much smaller than formal charges.", "by_the_cell's_charge": {"0": {"guest": -0.89, "nearest_neighbours": [{"element": "Al", "count": 3, "mean_charge": 1.86, "in_the_perfect_crystal": 1.84}, {"element": "Sb", "count": 3, "mean_charge": -1.6, "in_the_perfect_crystal": -1.84}]}}}, "second_code": {"method": "Our DFT code repeated the stable states in r²SCAN+rVV10 as single points on VASP's structures and spins, with its own PAW files and its own energies of the elements. It then searched each for a lower electronic state, with the spin free and the atoms held. The structures, the band edges, any change in a larger supercell and any hydrogen-like estimate are taken from the first calculation, so those aren't checked.", "formation_energy_from_the_elements_in_mid_gap": {"VASP_eV": 0.23, "dft_eV": 0.23, "difference_as_percent": 0.0}, "search_by_charge": {"0": "It found no state more than 0.05 eV lower."}}}, "HSE06": {"method": {"name": "HSE06 supercell at one k-point, with the atoms relaxed from where r²SCAN+rVV10 left them after a search in PBEsol, and corrected for its size, with r²SCAN+rVV10's changes of energy in a larger supercell of 128 atoms at four k-points", "program": "Our DFT code, after the semilocal runs in VASP 6.6.1, with our own scripts for the search, the relaxations and the size correction", "known_error": "As it's run here, against 9 measured levels of interstitials (all in Si or Ge), this method was 0.13 eV off on average, or 12% of the gap (28% at worst), where guessing mid-gap is 26% off. Any that it didn't find in the gap (2) count as at its edge. That missed our pass mark, since it lacked over a fifth of the levels. It gave no value for 1 more. As it's run here, against 33 measured levels of 4d and 5d metals on a site (21 in Si or Ge), this method was 0.12 eV off on average, or 10% of the gap (32% at worst), and mostly too high, where guessing mid-gap is 26% off. Any that it didn't find in the gap (6) count as at its edge. That passed our mark. The tests of the method as it's run here weren't blind: the calculation, and our rules for which values count, were refined after results on those cases had been seen, though nothing was fitted to them."}, "values": {"host_band_gap_eV": 1.76, "stable_charges": [0], "transition_levels": []}}, "DD-RSH-CAM": {"method": {"name": "DD-RSH-CAM supercell at one k-point, with the atoms relaxed from where r²SCAN+rVV10 left them after a search in PBEsol, and corrected for its size, with r²SCAN+rVV10's changes of energy in a larger supercell of 128 atoms at four k-points", "program": "Our DFT code, after the semilocal runs in VASP 6.6.1, with our own scripts for the search, the relaxations and the size correction", "known_error": "As it's run here, against 9 measured levels of interstitials (all in Si or Ge), this method was 0.23 eV off on average, or 20% of the gap (54% at worst), and mostly too high, where guessing mid-gap is 26% off. Any that it didn't find in the gap (2) count as at its edge. That missed our pass mark, since it lacked over a fifth of the levels. It gave no value for 1 more. As it's run here, against 31 measured levels of 4d and 5d metals on a site (21 in Si or Ge), this method was 0.17 eV off on average, or 13% of the gap (32% at worst), and mostly too high, where guessing mid-gap is 25% off. Any that it didn't find in the gap (6) count as at its edge. That passed our mark. It gave no value for 2 more. The tests of the method as it's run here weren't blind: the calculation, and our rules for which values count, were refined after results on those cases had been seen, though nothing was fitted to them."}, "values": {"host_band_gap_eV": 1.79, "stable_charges": [0], "further_charges_may_be_stable": true, "transition_levels": []}}}, "formation_energy_from_the_elements_in_mid_gap": {"about": "The guest comes from its element at 0 K, and any atom that it replaces returns to its own, so no compound limits their chemical potentials. The Fermi level is in the middle of HSE06's gap, and each method has its own lowest charge there. The elements have r²SCAN's structures and magnetic orders in each method, but for weak moments and moves worth under 0.05 eV, and any change that r²SCAN found in a larger supercell is added in each. Unless it's noted otherwise, the r²SCAN and rev-vdW-DF2 values are VASP's, shifted by our DFT code's difference from it on single points in r²SCAN. The HSE06 value comes from the same code and supercells as its levels, with no dispersion forces. The rev-vdW-DF2 value comes from single points in VASP on r²SCAN's structures and spins, at each charge within 0.5 eV of the lowest in r²SCAN. HSE06's and rev-vdW-DF2's formation energies haven't been checked against measurements. HSE06's value rests on elemental Pd, and a hybrid is poorly suited to a metal with partly filled d bands.", "r²SCAN+rVV10": {"program": "VASP, shifted towards our DFT code", "charge": 0, "energy_eV": 0.23}, "HSE06": {"program": "our DFT code", "charge": 0, "energy_eV": -0.2, "by_charge_with_fermi_level_at_valence_band_top_eV": {"0": -0.2}}, "rev-vdW-DF2": {"program": "VASP, shifted towards our DFT code", "charge": 0, "energy_eV": 0.26}, "agreement": {"on_the_sign": "they disagree", "spread_eV": 0.46, "spread_as_percent_of_the_mean_size": 200}}, "explaining_quantities": {"about": "These are for the first supercell, and the charges that came out stable, except those whose energy is only an estimate. Each functional relaxes from the last one's structure, and stops once it's predicted to gain under 8 meV more (16 in r²SCAN, after its first step), so distances may be a few hundredths of an Å off its own minimum, or still the last one's. One k-point can split bonds that should be equal, by as much as 6% for a soft centre in a narrow gap, and so a splitting of that size doesn't show a real distortion. A guest's move off its site may be false too. Orbitals are Kohn–Sham ones at the supercell's one k-point, which misses the band edges, and count from that functional's own valence-band top with no correction for the cell's charge, so they aren't transition levels. The nearest atoms needn't all be bonded.", "host_band_edges_on_r²SCAN+rVV10's_structure_with_the_mean_potentials_aligned": {"r²SCAN+rVV10": {"valence_band_top_eV": 0.0, "conduction_band_bottom_eV": 1.42}, "HSE06": {"valence_band_top_eV": -0.26, "conduction_band_bottom_eV": 1.49}}, "host_static_permittivity_in_r²SCAN_principal_values": [11.5, 11.5, 11.5], "r²SCAN+rVV10": {"moments_and_shares": "within VASP's atomic spheres", "by_charge": {"0": {"no_atom_moved_in_this_functional": true, "nearest_atoms_Å": {"Al": [2.53, 2.55, 2.55], "Sb": [2.73, 2.74, 2.74]}, "largest_move_of_a_host_atom_Å": 0.12, "the_cell's_moment_μB": 0, "highest_filled_orbital": {"eV": -0.04, "percent_on_the_guest": 7}, "lowest_empty_orbital": {"eV": 1.6, "percent_on_the_guest": 26}}}}, "HSE06": {"moments_and_shares": "Hirshfeld's and Voronoi's, in our DFT code", "by_charge": {"0": {"no_atom_moved_in_this_functional": true, "nearest_atoms_Å": {"Al": [2.53, 2.55, 2.55], "Sb": [2.73, 2.74, 2.74]}, "largest_move_of_a_host_atom_Å": 0.12, "the_cell's_moment_μB": 0, "highest_filled_orbital": {"eV": -0.09, "percent_on_the_guest": 3}, "lowest_empty_orbital": {"eV": 1.97, "percent_on_the_guest": 9}}}}, "DD-RSH-CAM": {"moments_and_shares": "Hirshfeld's and Voronoi's, in our DFT code", "by_charge": {"+1": {"is_settled": false, "nearest_atoms_Å": {"Al": [2.54, 2.55, 2.56], "Sb": [2.73, 2.73, 2.74]}, "largest_move_of_a_host_atom_Å": 0.11, "the_cell's_moment_μB": 1, "moment_on_the_guest_μB": 0.07, "highest_filled_orbital": {"eV": -0.05, "percent_on_the_guest": 3}, "lowest_empty_orbital": {"eV": 0.4, "percent_on_the_guest": 6}}, "0": {"no_atom_moved_in_this_functional": true, "nearest_atoms_Å": {"Al": [2.53, 2.55, 2.55], "Sb": [2.73, 2.74, 2.74]}, "largest_move_of_a_host_atom_Å": 0.12, "the_cell's_moment_μB": 0, "highest_filled_orbital": {"eV": -0.1, "percent_on_the_guest": 2}, "lowest_empty_orbital": {"eV": 2.02, "percent_on_the_guest": 8}}}}}, "structure": {"host": {"relaxed_in": "r²SCAN+rVV10", "relaxed_by": "our DFT code", "cell": {"a": 6.158}, "sites": [["Al", "4a", 0, 0, 0], ["Sb", "4c", 0.25, 0.25, 0.25]], "starting_structure": "a measured one from the Crystallography Open Database"}, "defect_in_r²SCAN+rVV10": {"supercell_vectors_Å": [[9.237, 0.0, -9.237], [0.0, 9.237, -9.237], [9.237, 9.237, 0.0]], "the_16_nearest_atoms_from_the_guest_by_charge_Å": {"0": [["Al", -0.99, -2.1, 0.99], ["Al", -0.99, 1.0, -2.12], ["Al", 2.13, 0.99, 0.99], ["Sb", 0.6, 2.6, -0.59], ["Sb", -2.61, -0.57, -0.61], ["Sb", 0.62, -0.58, 2.61], ["Al", 2.07, -2.05, -2.07], ["Sb", 0.55, -3.64, -0.55], ["Sb", 0.54, -0.55, -3.66], ["Sb", 3.67, -0.55, -0.55], ["Sb", -2.47, 2.47, 2.47], ["Al", -0.96, 4.07, 0.97], ["Al", -0.96, 0.97, 4.07], ["Al", -4.07, 0.97, 0.96], ["Al", 2.18, 4.02, -2.18], ["Al", -4.04, -2.18, -2.17]]}}}, "notes": {"on all the methods": ["Charges from +4 to −2 were calculated, in a supercell of 54 atoms whose images lie 13.1 Å apart. There, at one mean-value k-point, away from Γ, VASP relaxed 167 defect structures with PBEsol, and then, with r²SCAN+rVV10, the best at each charge that the defect held. A relaxation stops, often at its first step in the second functional, once it is predicted to gain under 4 meV more in the first or 8 meV in the second (16 after its first step), and that gain is counted. One that runs out of steps may have up to 50 meV left. The size correction (after Kumagai and Oba) uses a static permittivity of 11.5. Of the structures in PBEsol, 120 began from random places, at charges of +3, +2, +1, 0, −1 and −2, and 20 of these came to no usable end. An earlier best structure at each such charge was also relaxed further in PBEsol, towards a tolerance of 0.2 meV. Where PBEsol left other forms near the best there, the lowest few were relaxed in r²SCAN+rVV10 too. Last, twelve in PBEsol began from the best structure of a nearby charge. That stage, with its finds carried to nearby charges, lowered the first supercell's own state by 0.24 eV at +2 and 0.16 eV at +1. Since the first supercell's size can decide between close structures, one more of them, at a charge of 0, was relaxed in r²SCAN+rVV10 in a larger one too. No clearly lower state came of that.", "Only its likeliest places and some random ones were calculated, so a lower one may have been missed.", "A guest that takes a host atom's site, and leaves that atom between the others, can count as this defect too, but the search often misses such forms. The values aren't compared with those of the two as separate defects, which may cost less.", "Only the nearest neighbours are listed, so longer bonds may be left out.", "Every value leaves out spin–orbit coupling, which in r²SCAN+rVV10 narrows the host's gap by 0.21 eV (14%).", "The host was relaxed with its symmetry kept. On a coarser k-mesh that both codes took, VASP's gap with the supercell's PAW files differs from our DFT code's in HSE06 by +0.052 eV (+3.0%), and in DD-RSH-CAM by +0.204 eV (+11.4%). The conduction-band bottom is set by our DFT code's gap, so depths below it from VASP's cells would change by as much against VASP's own.", "DD-RSH-CAM's share of exact exchange comes from the electronic permittivity in r²SCAN, and wasn't made self-consistent. Fitted to the screening in the random-phase approximation on r²SCAN's bands, its inverse range is 1.14 Å⁻¹.", "The search can still miss a lower structure. In 91 settled defects of a random sample, twelve further random starting structures at each charge that they held lowered the least energy at some Fermi level by over 0.1 eV in 11, in r²SCAN's first supercell. The median of those falls was 0.4 eV (17% of the gap), and the largest 1.9 eV. Counting unstable charges too, 27 of 424 states fell by over 0.1 eV. This record's search had one more round than was tested there, and how often that still misses a structure wasn't measured.", "At a charge of +2 and +1, the search's last stage replaced its earlier state, for a gain of under 0.5 eV. That earlier state could still be the lower in a larger supercell or a hybrid.", "To scale any error here, 0.1 eV is 5.7% of this crystal's gap in HSE06. The tests and other runs of ours that the methods' notes cite mostly used earlier builds of the programs."], "on r²SCAN+rVV10": ["Aligned by the mean electrostatic potential, HSE06's valence-band top lies 0.26 eV below r²SCAN+rVV10's, and its conduction-band bottom 0.07 eV above r²SCAN+rVV10's, whose gap is 1.42 eV with the supercell's settings. Unless it is said below, a deep level stays put while those edges move, so its depth changes by that edge's shift.", "With r²SCAN+rVV10, VASP also relaxed the states that are stable or nearly so in a larger supercell, of 128 atoms whose images lie 17.4 Å apart, and corrected them likewise. That changed their energies by +0.02 eV at +1, +0.04 eV at 0, −0.05 eV at −1 and −0.10 eV at −2. In that cell they and the perfect crystal were last relaxed with four k-points in place of one, which by itself changed their energies by up to 0.06 eV, except that a state with a trapped or a widely spread carrier kept one, and takes that change from a state without it. The results include those changes, while the structures are the first cell's. Any other charge takes the change of the nearest one that was repeated. Counting from the valence-band top, the first cell alone gave no level in the gap.", "The defect is neutral at every Fermi level, with no level in the gap. No positive state was found to be stable in the gap (though the crossing (+1/0) lies only 0.09 eV inside the valence band). No negative state was found to be stable in the gap (though the crossing (0/−1) lies only 0.06 eV inside the conduction band).", "At a charge of 0, it has 3 Al at 2.54 Å and 3 Sb at 2.74 Å.", "At a charge of −2 it or the atoms near it can rearrange, but the best such structure that was found misses being stable by 0.11 eV where it comes nearest: it has 4 Al at 2.43 to 2.49 Å and 3 Sb at 2.72 to 2.80 Å, and one Al atom has moved 1.3 Å towards it.", "From its element at 0 K, whatever else that would form, it costs 1.36 eV less.", "At a charge of −2 at least one starting structure didn't settle, or moved atoms too far out for this cell, and is left out. Where Pd has a partly filled d or f shell, its levels are less sure, since r²SCAN misplaces such a shell. At a charge of +1 the defect misses being stable only because an empty level with a wide orbital is taken to move with the valence-band top. If that level is really the defect's own, the defect may turn positive in the gap after all.", "With the Fermi level at the valence-band top, the formation energy is 3.81 eV at a charge of +4. By these runs that charge is never stable, and in a larger cell the defect may not keep it.", "At a charge of +3, +2 and +1, where it isn't stable, the last carriers may be the band's own, which only so small a cell holds near the defect.", "The chemical potentials rest on energies at 0 K in r²SCAN+rVV10, by our DFT code, of the elements, the host and any competing phases, each relaxed within its symmetry and searched for lower magnetic states in small cells. Those phases were picked from lists of known and predicted crystals by earlier calculations and learned potentials' estimates, so one may have been missed. Unmeasured cells that seem to be only the host with a little of the guest weren't counted."], "on HSE06": ["Our DFT code then relaxed the perfect cell and eight of the defect's structures in HSE06, on the same lattice but without dispersion forces. The perfect cell's atoms hardly moved. The valence-band top is the perfect cell's highest level, moved by HSE06's step from its k-point to the true top, and the gap of 1.8 eV is HSE06's by our DFT code.", "At each structure's end our DFT code searched for a lower electronic state, with the net spin free. The atoms were held in that search, so it can miss a state that is lower only once they have moved. For the states that count it found none more than 0.03 eV lower.", "With r²SCAN+rVV10, VASP also relaxed the states that are stable or nearly so in a larger supercell, of 128 atoms whose images lie 17.4 Å apart, and corrected them likewise. That changed their energies by +0.02 eV at +1, +0.04 eV at 0, −0.05 eV at −1 and −0.10 eV at −2. In that cell they and the perfect crystal were last relaxed with four k-points in place of one, which by itself changed their energies by up to 0.06 eV, except that a state with a trapped or a widely spread carrier kept one, and takes that change from a state without it. HSE06 wasn't run in that cell, and its energies at those charges are given the same changes. Any other charge takes the change of the nearest one that was repeated.", "The defect is neutral at every Fermi level, with no level found in the gap. No positive state was found to be stable in the gap (though the crossing (+1/0) lies only 0.03 eV inside the valence band). No negative state was found to be stable in the gap (though the crossing (0/−1) lies only 0.11 eV inside the conduction band).", "Counting from the valence-band top, the study from r²SCAN+rVV10's energies, in the same gap, has no level in the gap.", "At a charge of 0, it has 3 Al at 2.54 Å and 3 Sb at 2.74 Å.", "At a charge of −2 it can rearrange, but the best such structure that was found misses being stable by 0.17 eV where it comes nearest: it has 4 Al at 2.44 to 2.49 Å and 3 Sb at 2.72 to 2.79 Å, and one Al atom has moved 1.3 Å towards it.", "The defect's own relaxation in HSE06 gained 0.03 eV at +4, 0.02 eV at +3, 0.00 eV at +2, 0.01 eV at +1, 0.00 eV at 0, 0.01 eV at −1 and 0.01 eV at −2.", "At a charge of −2 at least one starting structure didn't settle, or moved atoms too far out for this cell, and is left out. Where Pd has a partly filled d or f shell, its levels are less sure, since its starting structures and spins come from semilocal functionals, and a hybrid too can misplace such a shell."], "on DD-RSH-CAM": ["Our DFT code then relaxed the perfect cell and eight of the defect's structures in DD-RSH-CAM, on the same lattice but without dispersion forces. The perfect cell's atoms hardly moved. The valence-band top is the perfect cell's highest level, moved by DD-RSH-CAM's step from its k-point to the true top, and the gap of 1.8 eV is DD-RSH-CAM's by our DFT code. DD-RSH-CAM's share of exact exchange falls from 100% at short range to 10% at long range, which is the inverse of the crystal's electronic permittivity, and is half way between at 0.4 Å.", "A carrier is widely spread in the hybrid. In so small a cell such a hole's exchange with itself and the size correction tend to make its level too deep, and it may really be shallow. The levels beside a charge of +1 aren't settled.", "A charge of +1 isn't counted, since its last carriers are probably the band's own, which only so small a cell holds near the defect.", "At each structure's end our DFT code searched for a lower electronic state, with the net spin free. The atoms were held in that search, so it can miss a state that is lower only once they have moved. For the states that count it found none more than 0.03 eV lower.", "With r²SCAN+rVV10, VASP also relaxed the states that are stable or nearly so in a larger supercell, of 128 atoms whose images lie 17.4 Å apart, and corrected them likewise. That changed their energies by +0.02 eV at +1, +0.04 eV at 0, −0.05 eV at −1 and −0.10 eV at −2. In that cell they and the perfect crystal were last relaxed with four k-points in place of one, which by itself changed their energies by up to 0.06 eV, except that a state with a trapped or a widely spread carrier kept one, and takes that change from a state without it. DD-RSH-CAM wasn't run in that cell, and its energies at those charges are given the same changes. Any other charge takes the change of the nearest one that was repeated.", "As the Fermi level rises through the gap, the defect's charge seems to go from +1 to 0. (+1/0) isn't settled, and came out 0.03 eV above the valence-band top and 1.76 eV below the conduction-band bottom. No negative state was found to be stable in the gap (though the crossing (0/−1) lies only 0.08 eV inside the conduction band).", "Counting from the valence-band top, the study from r²SCAN+rVV10's energies, in HSE06's gap of 1.8 eV, has no level in the gap.", "At a charge of +1, with one unpaired electron and 46% of the atoms' spin on six Sb and one Pd, it has 3 Al at 2.55 Å and 3 Sb at 2.73 Å. At a charge of 0, it has 3 Al at 2.54 Å and 3 Sb at 2.74 Å.", "At a charge of −2 it can rearrange, but the best such structure that was found misses being stable by 0.21 eV where it comes nearest: it has 4 Al at 2.44 to 2.49 Å and 3 Sb at 2.72 to 2.79 Å, and one Al atom has moved 1.3 Å towards it.", "The defect's own relaxation in DD-RSH-CAM gained 0.03 eV at +4, 0.02 eV at +3, 0.00 eV at +2, 0.01 eV at +1, 0.00 eV at 0, 0.01 eV at −1 and 0.01 eV at −2. At a charge of +1 a carrier has a wide orbital, which in so small a cell gains up to 0.16 eV too much by exchange with itself, so it may be bound that much less.", "At a charge of −2 at least one starting structure didn't settle, or moved atoms too far out for this cell, and is left out. Where Pd has a partly filled d or f shell, its levels are less sure, since its starting structures and spins come from semilocal functionals, and a hybrid too can misplace such a shell."]}, "run_times": ["HSE06 single point, with a search for lower states, in our DFT code (54 atoms): 18 s on one H200.", "HSE06 relaxation, with a search for lower states, in our DFT code (54 atoms): 9 s on one H200.", "HSE06 band edges of the host in our DFT code (2 atoms): 6 s on 16 vCPUs (AMD EPYC).", "HSE06 relaxation, with a search for lower states, in our DFT code, 8 runs (55 atoms): 275 to 1,018 s each on 8 vCPUs (AMD EPYC, Intel Xeon).", "DD-RSH-CAM single point, with a search for lower states, in our DFT code (54 atoms): 15 s on one H200.", "DD-RSH-CAM relaxation, with a search for lower states, in our DFT code (54 atoms): 11 s on one H200.", "DD-RSH-CAM band edges of the host in our DFT code (2 atoms): 7 s on 16 vCPUs (AMD EPYC).", "DD-RSH-CAM relaxation, with a search for lower states, in our DFT code, 8 runs (55 atoms): 329 to 1,487 s each on 8 vCPUs (AMD EPYC, Intel Xeon).", "HSE06 single point of a reference in our DFT code (1 atoms): 12 s on 8 vCPUs (AMD EPYC).", "r²SCAN+rVV10 single point, with a search for lower states, in our DFT code, 2 runs (54 to 55 atoms): 95 to 96 s each on 8 vCPUs (Intel Xeon).", "r²SCAN+rVV10 single point of a reference in our DFT code (1 atoms): 4 s on 8 vCPUs (Intel Xeon)."]}